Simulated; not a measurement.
{"formula": "RbLiHgS2", "space_group": "I-4m2", "property": "band gap", "method": {"name": "HSE06, without phonons or spin–orbit coupling, but for the values that name the coupling", "program": "dft", "known_error": "In our tests on 150 semiconductors to which it gave 1 to 4 eV, HSE06 missed the measured gap by 0.3 eV on average, and was up to about 1 eV too narrow in ionic ones."}, "notes": ["The change that spin–orbit coupling makes to the gap is from HSE06 made self-consistent with it."], "structure": {"cell": {"a": 4.17, "c": 13.675}, "sites": [["Rb", "2a", 0, 0, 0], ["Li", "2c", 0, 0.5, 0.25], ["Hg", "2d", 0, 0.5, 0.75], ["S", "4e", 0, 0, 0.359]], "relaxed_in": "r²SCAN+rVV10", "starting_structure": "a calculated one, made by putting other elements into a structure from the Materials Project or the Crystallography Open Database and relaxing it with the learned potential PET-OMat"}, "values": {"band_gap_eV": 2.08, "gap_type": "direct", "valence_top_at": "Γ", "conduction_bottom_at": "Γ", "least_direct_gap_eV": 2.08, "band_gap_with_spin_orbit_eV": 2.07, "least_direct_gap_with_spin_orbit_eV": 2.07}, "ground_state": {"method": "r²SCAN+rVV10", "program": "dft", "energy_above_hull_meV_per_atom": 0, "band_gap_eV": 1.5, "band_gap_with_spin_orbit_eV": 1.49, "magnetic_order": "none"}, "run_times": {"this_property": ["HSE06 single point with band energies (5 atoms, 147 k-points, bands at 1 k-point): 7 s on 16 vCPUs (AMD EPYC).", "HSE06 single point (5 atoms, 32 k-points): 6 s on 16 vCPUs (AMD EPYC).", "HSE06+SOC single point (5 atoms, 32 k-points): 18 s on 16 vCPUs (AMD EPYC).", "Together these used 8.3 vCPU-minutes."]}}